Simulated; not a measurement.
{"formula": "BaSr2Ti2O7", "space_group": "I4/mmm", "property": "spin–orbit splittings at the band edges", "method": {"name": "r²SCAN with spin–orbit coupling", "program": "dft", "known_error": "In our tests on 11 semiconductors with no atom heavier than tellurium, r²SCAN's split-off energies were typically 5% under the measured ones (in Carrier and Wei, arXiv:cond-mat/0403409), while its gaps are usually too narrow, and its spin splittings have had only one test against measurement (Sakano et al., arXiv:1205.3005)."}, "notes": ["The bands, and so the gap, were made self-consistent with spin–orbit coupling, with no atom moved.", "The crystal has an inversion, which with time reversal keeps every level twofold, so no band's spins are split.", "Coordinates of k are in the reciprocal axes of the conventional cell.", "The remaining notes are on the crystal's structure and ground state.", "The gap in r²SCAN is typically 20 to 30% too narrow, by our tests."], "values": {"r²SCAN_gap_without_the_coupling_eV": 2.26, "r²SCAN_gap_with_the_coupling_eV": 2.26, "valence_top_at": "near k = (0.5, 0.5, 0.01)", "conduction_bottom_at": "Γ", "valence_spin_splitting_meV": 0, "valence_spin_splitting_coefficient_α_eV_Å": 0, "conduction_spin_splitting_meV": 0, "conduction_spin_splitting_coefficient_α_eV_Å": 0}, "structure": {"cell": {"a": 3.945, "c": 20.524}, "sites": [["Ba", "2a", 0, 0, 0], ["Sr", "4e", 0, 0, 0.1848], ["Ti", "4e", 0, 0, 0.3997], ["O", "2b", 0, 0, 0.5], ["O", "4e", 0, 0, 0.3057], ["O", "8g", 0, 0.5, 0.0999]], "relaxed_in": "r²SCAN", "starting_structure": "a calculated one, made by putting other elements into a structure from the Materials Project or the Crystallography Open Database and relaxing it with the learned potential PET-OMat"}, "ground_state": {"method": "r²SCAN", "program": "dft", "energy_above_hull_meV_per_atom": 3, "magnetic_order": "none"}, "notes_on_the_results": {"notes": ["Without the coupling, neither edge is a threefold level that lies clear of the other bands, so no split-off energy is given."]}, "run_times": {"this_property": ["r²SCAN+SOC single point with band energies (12 atoms, 64 k-points, with a search for the band edges over many further k-points): 11 s on 16 vCPUs (AMD EPYC)."]}}